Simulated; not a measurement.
{"formula": "ZrSiTe4", "space_group": "Cmc2_1", "property": "electric field gradients and quadrupole couplings", "method": {"name": "r²SCAN+rVV10", "program": "dft", "known_error": "In our tests on 74 crystals, 83 quadrupole couplings of various elements lay typically 10% from the measured ones, and within 25% four times in five, though small ones can be far off."}, "notes": ["The gradients are for atoms at rest. Vzz is the tensor's principal value of largest size. A coupling is the size of eQVzz/h, for the isotope's tabulated quadrupole moment Q (Stone, IAEA, INDC(NDS)-0833, 2021). A site's number counts its element's sites in the structure's order.", "Spin–orbit coupling is left out, which can move the gradients at and beside Te. In our tests it moved some heavy elements' by next to nothing, and Bi's in Bi₂Se₃ by over half.", "The remaining notes are on the crystal's structure and ground state.", "Without spin–orbit coupling, a narrow gap in r²SCAN+rVV10 of a compound of Sb, Te, Hg or Tl can be too wide as well as too narrow."], "structure": {"cell": {"a": 3.977, "b": 16.096, "c": 10.984}, "sites": [["Zr", "4a", 0, 0.1546, 0], ["Si", "4a", 0, 0.2691, 0.1919], ["Te", "4a", 0, 0.1258, 0.7218], ["Te", "4a", 0, 0.2194, 0.4183], ["Te", "4a", 0, 0.3986, 0.6863], ["Te", "4a", 0, 0.4807, 0.4676]], "relaxed_in": "r²SCAN+rVV10", "starting_structure": "a calculated one from the Alexandria database"}, "values": {"sites": {"Zr": {"Vzz_1e21_V_per_m2": -5.57, "asymmetry": 0.09, "Vzz_axis": "towards a neighbouring Si", "isotope": "91Zr", "quadrupole_coupling_size_MHz": 23.7, "highest_NQR_line_MHz": 7.1}, "Si": {"Vzz_1e21_V_per_m2": -5.25, "asymmetry": 0.08}, "Te1": {"Vzz_1e21_V_per_m2": -31.4, "asymmetry": 0.61}, "Te2": {"Vzz_1e21_V_per_m2": 29.4, "asymmetry": 0.13}, "Te3": {"Vzz_1e21_V_per_m2": 53.1, "asymmetry": 0.02}, "Te4": {"Vzz_1e21_V_per_m2": 67.8, "asymmetry": 0.01}}}, "ground_state": {"method": "r²SCAN+rVV10", "program": "dft", "energy_above_hull_meV_per_atom": 14, "magnetic_order": "none"}, "notes_on_the_results": {"notes": ["Among the atoms of Zr, Vzz lies along 2 different directions."]}, "run_times": {"this_property": ["r²SCAN+rVV10 single point with electric field gradients (12 atoms, 120 k-points): 42 s on 4 vCPUs (AMD EPYC)."]}}